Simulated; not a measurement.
{"formula": "Ba4TiIrO8", "space_group": "Cmmm", "property": "dielectric response", "method": {"name": "PBEsol+U (U = 2.5 eV on Ir) perturbation theory, at 0 K, in its magnetic order and averaged over that order's domains", "program": "dft", "known_error": "In our tests of PBEsol on magnetic insulators, nearly all with a U, the electronic permittivity was typically 17% above the measured one (17 crystals, whose mean errors ran from 5 to 40%), and the static one typically 15% off, mostly too high, and at worst by about 43% (19, many measured at room temperature), but no tested crystal had a moment on a 4d or 5d metal."}, "notes": ["The indices and the reflectance, at normal incidence, hold well below the gap and above the vibrations, and the polarisability is by Clausius and Mossotti's relation. A single permittivity is a mean over directions, and the single index and the reflectance follow from the mean electronic permittivity. The principal indices are listed lowest first, and the birefringence is their spread.", "Tensors have x along a and y in the plane of a and b, and a Born tensor is that of the atom at its site's listed position, with a row for each direction of the field. An element's sites are numbered in the structure's order.", "The listed frequencies are harmonic, at Γ and transverse, with each degenerate set given once, and a negative one is imaginary. Stability away from Γ wasn't calculated.", "The values leave out spin–orbit coupling.", "The remaining notes are on the crystal's structure and ground state.", "The magnetic orders were compared without spin–orbit coupling, which is strong on Ir, and can change which is lowest.", "r²SCAN can choose the wrong magnetic order, or give one to a crystal that really has none."], "caution": "Some of these results are doubtful; see the notes after them.", "structure": {"cell": {"a": 5.714, "b": 13.293, "c": 5.664}, "sites": [["Ba", "4i", 0, 0.3566, 0], ["Ba", "4j", 0, 0.1442, 0.5], ["Ti", "2a", 0, 0, 0], ["Ir", "2c", 0.5, 0, 0.5], ["O", "4i", 0, 0.1489, 0], ["O", "4j", 0, 0.3478, 0.5], ["O", "8o", 0.2451, 0, 0.2493]], "relaxed_in": "r²SCAN", "starting_structure": "a calculated one, made by putting other elements into a structure from the Materials Project or the Crystallography Open Database and relaxing it with the learned potential PET-OMat"}, "values": {"static_permittivity": null, "electronic_permittivity": 6.0, "ionic_permittivity": null, "refractive_index": 2.45, "principal_refractive_indices": [2.376, 2.474, 2.497], "birefringence": 0.12, "reflectance_below_the_gap": 0.177, "electronic_polarisability_Å3_per_formula_unit": 31.3, "static_permittivity_tensor": null, "electronic_permittivity_tensor": [[6.23, 0, 0], [0, 5.65, 0], [0, 0, 6.12]], "born_charges_e": [{"site": "Ba1", "mean": 2.83, "tensor": [[2.62, 0, 0], [0, 2.94, 0], [0, 0, 2.93]]}, {"site": "Ba2", "mean": 2.8, "tensor": [[2.69, 0, 0], [0, 3.06, 0], [0, 0, 2.66]]}, {"site": "Ti", "mean": 6.81, "tensor": [[7.8, 0, 0], [0, 4.77, 0], [0, 0, 7.85]]}, {"site": "Ir", "mean": 3.53, "tensor": [[3.81, 0, 0], [0, 3.45, 0], [0, 0, 3.31]]}, {"site": "O1", "mean": -2.89, "tensor": [[-2.41, 0, 0], [0, -3.8, 0], [0, 0, -2.47]]}, {"site": "O2", "mean": -2.42, "tensor": [[-1.94, 0, 0], [0, -3.62, 0], [0, 0, -1.71]]}, {"site": "O3", "mean": -2.74, "tensor": [[-3.38, 0, -1.81], [0, -1.35, 0], [-1.62, 0, -3.5]]}], "infrared_active_frequencies_cm-1": [91, 106, 113, 130, 131, 144, 200, 224, 227, 245, 283, 311, 326, 341, 356, 356, 421, 472, 517, 530], "permittivity_that_each_adds": null, "other_optical_frequencies_cm-1": [-550, 94, 96, 109, 114, 126, 154, 172, 191, 192, 215, 256, 324, 353, 360, 394, 449, 549, 735], "highest_polar_longitudinal_frequency_cm-1": 649}, "ground_state": {"method": "r²SCAN", "program": "dft", "energy_above_hull_meV_per_atom": 0, "magnetic_order": "antiferromagnetic"}, "notes_on_the_results": {"notes": ["In r²SCAN the gap is under 0.3 eV, so the crystal was relaxed again in PBEsol+U, with a U of 2.5 eV on Ir. These results are for that crystal, and the structure that is given is the one from which it began. The new cell is 2.4% smaller, and its gap on the k-mesh is 0.38 eV.", "The least direct gap is only 0.38 eV in PBEsol+U, whose gaps are usually too narrow, so the electronic permittivity and the figures that grow with it may be too large. In our tests r²SCAN's ε∞ was 7% above measurement in GaAs, but 29% in Cu₂O, whose band edge has d states.", "The static permittivity is too unsure to count as a result. A vibration at Γ is imaginary, at 550i cm⁻¹, so in PBEsol+U the crystal would distort, unless zero-point motion or heat holds it. The ions' response holds only at a minimum. Moving the atoms along the vibration at 550i cm⁻¹ would lower the space group to C2/m. As calculated, the static permittivity would be 36.5 along a, 18.4 along b and 30.6 along c, with a mean of 28.5.", "The lowest optical vibration's kinetic energy is 100% O, and the highest one's 100% O.", "By site, the lowest vibration's kinetic energy is 100% O3.", "With so narrow a gap the electronic permittivity can be far off.", "The structure's symmetry forbids piezoelectricity.", "The remaining notes are on the crystal's structure and ground state.", "Without a U, the gap in r²SCAN of a compound with moments on an open d shell can be several times too narrow.", "Spin–orbit coupling takes the ground state's largest spin moment from 0.45 to 0.28 μB."]}, "run_times": {"this_property": ["r²SCAN+U single point, 3 runs (28 atoms, spin-polarised): from 15 s (24 k-points) to 35 s (96 k-points) on 16 vCPUs (AMD EPYC), summing to 81 s.", "r²SCAN+U relaxation (28 atoms, 48 k-points, spin-polarised, 4 steps): 30 s on 16 vCPUs (AMD EPYC).", "PBEsol+U single point, 5 runs (28 atoms, 24 k-points, spin-polarised): 23 to 46 s each on 4 vCPUs (AMD EPYC), summing to 2.9 min.", "PBEsol+U single point, 2 runs (28 atoms, 96 k-points, spin-polarised): 23 to 26 s each on 16 vCPUs (AMD EPYC).", "PBEsol+U search for the lowest filling of the orbitals (28 atoms, 9 k-points, spin-polarised, light settings): 1.7 min on 4 vCPUs (AMD EPYC).", "PBEsol+U relaxation (28 atoms, 48 k-points, spin-polarised, 6 steps): 31 s on 16 vCPUs (AMD EPYC).", "PBEsol+U single point with band energies, 2 runs (28 atoms, 96 k-points, spin-polarised): 31 s (bands at 41 k-points) and 46 s (bands at 105 k-points) on 16 vCPUs (AMD EPYC).", "PBEsol+U DFPT Γ-point phonons, permittivity and Born charges with their ground state (28 atoms, 96 k-points, further k-points of its own for the field's response, spin-polarised): 22 min on 16 vCPUs (AMD EPYC).", "Together these used 7.2 vCPU-hours."]}}